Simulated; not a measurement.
{"formula": "Mg2SnSiP4", "space_group": "I-4", "property": "point defect", "of": {"defect": "Sb on Sn's site"}, "method": {"name": "DD-RSH-CAM supercell at one k-point, with the atoms held where r²SCAN left them after a search in PBEsol, and corrected for its size", "program": "VASP 6.6.1, with our DFT code for the band gap and the permittivities, and pydefect 0.10.1 for the correction", "known_error": "Seventeen donors' levels were 0.19 eV from measured ones on average, but the six deeper than 0.1 eV were 0.4 off and the worst 1.7."}, "notes": ["Charges from +1 to −1 were calculated, in a supercell of 48 atoms whose images lie 10.7 Å apart. There, at one mean-value k-point, away from Γ, VASP relaxed eight defect structures with PBEsol, and then, with r²SCAN, the best at each charge that the defect held. A relaxation stops, often at its first step in the second functional, once it is predicted to gain under 4 meV more in the first or 8 meV in the second, and that gain is counted. One that runs out of steps may have up to 50 meV left. The size correction (after Kumagai and Oba) uses a static permittivity of 10.3 to 10.9 by axis.", "VASP then ran DD-RSH-CAM on three of the defect's structures and on the perfect cell, with the atoms held. Those are the states that were stable in r²SCAN or might become so, and the hybrid hasn't tested any other charge. The valence-band top is the perfect cell's highest level, moved by r²SCAN's step from its k-point to the true top, and the gap of 2.5 eV is DD-RSH-CAM's by our DFT code. These values leave out spin–orbit coupling, which hardly changes the ground state's gap. DD-RSH-CAM's share of exact exchange falls from 100% at short range to 12% at long range, which is the inverse of the crystal's electronic permittivity, and is half way between at 0.4 Å.", "Only the nearest neighbours are listed, so longer bonds may be left out.", "The remaining notes are on the crystal's structure and ground state.", "The gap in r²SCAN is typically 20 to 30% too narrow, by our tests."], "values": {"host_band_gap_eV": 2.5, "stable_charges": [1, 0, -1], "transition_levels": [{"charges": "+1/0", "above_valence_band_eV": 1.98, "below_conduction_band_eV": 0.52}, {"charges": "0/-1", "above_valence_band_eV": 2.3, "below_conduction_band_eV": 0.2}]}, "structure": {"cell": {"a": 5.8, "c": 10.888}, "sites": [["Mg", "2a", 0, 0, 0], ["Mg", "2c", 0, 0.5, 0.25], ["Sn", "2b", 0, 0, 0.5], ["Si", "2d", 0, 0.5, 0.75], ["P", "8g", 0.2287, 0.273, 0.8661]], "relaxed_in": "r²SCAN", "starting_structure": "a calculated one from the Open Quantum Materials Database"}, "ground_state": {"method": "r²SCAN", "program": "our DFT code", "energy_above_hull_meV_per_atom": 4, "magnetic_order": "none"}, "notes_on_the_results": {"notes": ["As the Fermi level rises through the gap, the defect's charge goes from +1 to 0, then −1. (+1/0) lies 1.98 eV above the valence-band top and 0.52 eV below the conduction-band bottom. (0/−1) lies 2.30 eV above the valence-band top and 0.20 eV below the conduction-band bottom.", "Counting from the valence-band top, the study from r²SCAN's energies, in HSE06's gap of 2.3 eV, has (+1/0) at 1.69 eV; (0/−1) at 2.10 eV. That puts (+1/0) 0.65 eV and (0/−1) 0.24 eV below HSE06's conduction-band bottom.", "At a charge of +1, it has 4 P at 2.51 Å, where Sn had 4 P at 2.52 Å. At a charge of 0, with one unpaired electron and 84% of the atoms' spin on four P and one Sb, it has 4 P at 2.58 to 2.61 Å, where Sn had 4 P at 2.52 Å. At a charge of −1, it has 4 P at 2.62 to 2.71 Å, where Sn had 4 P at 2.52 Å, and lies 0.3 Å off the site."]}, "run_times": {"this_property": ["Our DFT code, r²SCAN DFPT permittivity and Born charges with their ground state (8 atoms, 75 k-points, further k-points of its own for the field's response): 15 s on 16 vCPUs (AMD EPYC).", "Our DFT code, RPA@r²SCAN dielectric matrix at one q-point with its ground state (8 atoms, 4 k-points, 764 empty bands, 150 eV screening cutoff): 22 s on 16 vCPUs (Intel Xeon).", "Our DFT code, DD-RSH-CAM single point (8 atoms, 4×4×4 k-mesh): 22 s on 16 vCPUs (AMD EPYC).", "Our DFT code, DD-RSH-CAM's screened stand-in single point with band energies (8 atoms, 4×4×4 k-mesh, bands at 2 k-points): 26 s on 16 vCPUs (AMD EPYC).", "Our DFT code, r²SCAN single point (8 atoms, 4×4×4 k-mesh): 6 s on 4 vCPUs (AMD EPYC).", "Our DFT code, HSE06 single point with band energies (8 atoms, 4×4×4 k-mesh, bands at 2 k-points): 41 s on 16 vCPUs (AMD EPYC).", "Our DFT code, r²SCAN single point with band energies (8 atoms, 5×5×5 k-mesh, bands at 4 k-points): 9 s on 4 vCPUs (AMD EPYC).", "Our DFT code, r²SCAN DFPT Γ-point phonons, permittivity and Born charges with their ground state (8 atoms, 75 k-points, further k-points of its own for the field's response): 23 s on 16 vCPUs (AMD EPYC).", "pydefect, finite-size charge corrections, 13 runs: 2 to 3 s each on 4 vCPUs (AMD EPYC), summing to 32 s.", "Its runs, timed or not, include those on the perfect crystal, and the semilocal search for the defect's structures."]}}